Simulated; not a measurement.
{"formula": "Ga4AsP3", "space_group": "P-43m", "property": "point defect", "of": {"defect": "C on P's site"}, "method": {"name": "r²SCAN supercell at one k-point, searched from several starting structures in PBEsol, corrected for its size, and set against HSE06's band edges", "program": "VASP 6.6.1, with our DFT code for the band edges and the permittivity, and pydefect 0.10.1 for the correction", "known_error": "Twenty-four acceptors' levels were 0.26 eV from measured ones on average, and mostly too deep; formation energies were 0.5 eV off for Schottky and Frenkel pairs, nearly all in halides, and a like calculation of neutral oxygen vacancies was 0.8 eV off."}, "notes": ["Charges from +1 to −1 were calculated, in a supercell of 48 atoms whose images lie 9.5 Å apart. There, at one mean-value k-point, away from Γ, VASP relaxed eight defect structures with PBEsol, and then, with r²SCAN, the best at each charge that the defect held. A relaxation stops, often at its first step in the second functional, once it is predicted to gain under 4 meV more in the first or 8 meV in the second, and that gain is counted. One that runs out of steps may have up to 50 meV left. The size correction (after Kumagai and Oba) uses a static permittivity of 11.8.", "Only the nearest neighbours are listed, so longer bonds may be left out.", "The remaining notes are on the crystal's structure and ground state.", "The gap in r²SCAN is typically 20 to 30% too narrow, by our tests."], "caution": "Some of these results are doubtful; see the notes after them.", "structure": {"cell": {"a": 5.505}, "sites": [["Ga", "4e", 0.2542, 0.2542, 0.2542], ["As", "1a", 0, 0, 0], ["P", "3c", 0, 0.5, 0.5]], "relaxed_in": "r²SCAN", "starting_structure": "an ordered model of a disordered alloy, made by putting other elements into a structure from the Materials Project or the Crystallography Open Database and relaxing it with the learned potential PET-OMat"}, "values": {"host_band_gap_eV": 1.94, "stable_charges": [0, -1], "transition_levels": [{"charges": "0/-1", "above_valence_band_eV": 0.05, "below_conduction_band_eV": 1.89, "kind": "shallow acceptor"}], "formation_energy_with_fermi_level_at_valence_band_top_eV": {"0": 2.21, "-1": 2.26}, "formation_energy_with_fermi_level_in_mid_gap_eV": 1.29, "growth_for_these_energies": {"favours_the_defect": "most", "chemical_potentials_from_elements_at_0_K_eV": {"C": 0.0, "P": -1.05}, "in_equilibrium_with": ["the phases into which the crystal would decompose, in its place", "elemental C", "elemental Ga", "solid GaAs from the Materials Project"]}}, "ground_state": {"method": "r²SCAN", "program": "our DFT code", "energy_above_hull_meV_per_atom": 6, "magnetic_order": "none"}, "notes_on_the_results": {"notes": ["Aligned by the mean electrostatic potential, HSE06's valence-band top lies 0.23 eV below r²SCAN's, and its conduction-band bottom 0.14 eV above r²SCAN's, whose gap is 1.57 eV with the supercell's settings. Unless it is said below, a deep level stays put while those edges move, so its depth changes by that edge's shift.", "The level (0/−1) is shallow: no deeper state of its hole was found by a search that began in PBEsol, and a hydrogen-like model with a calculated band mass of 0.53 free-electron masses binds it by roughly 0.051 eV.", "At a charge of −1, it has 4 Ga at 2.04 Å, where P had 4 Ga at 2.37 Å.", "These energies put the crystal 6 meV per atom above its competing phases of other formulas, which is within the functional's error, so it is taken as level with them, which narrows the chemical potentials' range or fixes them.", "With the Fermi level at the valence-band top, the formation energy is 4.13 eV at a charge of +1. By these runs that charge is never stable, and in a larger cell the defect may not keep it."]}, "run_times": {"this_property": ["Our DFT code, r²SCAN single point (8 atoms, 54 k-points): 8 s on 4 vCPUs (AMD EPYC).", "Our DFT code, HSE06 single point with band energies (8 atoms, 54 k-points, bands at 1 k-point): 14 s on 16 vCPUs (AMD EPYC).", "Our DFT code, r²SCAN single point with band energies (8 atoms, 108 k-points, bands at 4 k-points): 9 s on 4 vCPUs (AMD EPYC).", "Our DFT code, r²SCAN DFPT Γ-point phonons, permittivity and Born charges with their ground state (8 atoms, 5×5×5 k-mesh, 7×7×7 k-mesh for the density and further k-points of its own for the field's response): 32 s on 16 vCPUs (AMD EPYC).", "pydefect, finite-size charge corrections, 7 runs: 2 to 3 s each on 4 vCPUs, summing to 16 s.", "Its runs, timed or not, include those on the perfect crystal, and any on an element, but not those behind its hull of competing phases."]}}